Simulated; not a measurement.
{"formula": "MnAl2I4Br4", "space_group": "C2/m", "property": "band gap", "method": {"name": "HSE06, without phonons or spin–orbit coupling, but for the values that name the coupling", "program": "dft", "known_error": "We have no test on such magnets, and in our tests on 44 magnetic insulators of 3d metals HSE06 missed the measured gap by 0.7 eV on average."}, "notes": ["Whether the gap is direct is judged in the zone of the magnetic cell, which is twice as large as the crystal's primitive cell and folds its bands.", "Excitations within a partly filled d shell can absorb light far below this gap.", "That is with the moments along c, and is only an estimate, since a magnet's band edges may be other states in the two methods.", "The remaining notes are on the crystal's structure and ground state.", "r²SCAN+U+rVV10 can choose the wrong magnetic order, or give one to a crystal that really has none."], "caution": "The crystal's structure or ground state is in some doubt; see the notes after the results.", "values": {"band_gap_eV": 3.9, "gap_type": "indirect", "least_direct_gap_eV": 4.01, "band_gap_with_spin_orbit_eV": 3.82, "sizes_of_the_largest_moments_within_atomic_spheres_μB": {"Mn": 4.59}}, "structure": {"cell": {"a": 13.934, "b": 8.36, "c": 6.607, "beta": 95.27}, "sites": [["Mn", "2a", 0, 0, 0], ["Al", "4i", 0.1796, 0, 0.6256], ["I", "8j", 0.0925, 0.2396, 0.7696], ["Br", "4i", 0.1651, 0, 0.271], ["Br", "4i", 0.3399, 0, 0.724]], "relaxed_in": "r²SCAN+U+rVV10 (U = 1.7 eV on Mn)", "starting_structure": "a calculated one from the Open Quantum Materials Database"}, "ground_state": {"method": "r²SCAN+U+rVV10", "program": "dft", "energy_above_hull_meV_per_atom": 9, "band_gap_eV": 3.33, "band_gap_with_spin_orbit_eV": 3.25, "magnetic_order": "antiferromagnetic"}, "notes_on_the_results": {"notes": ["The gap with spin–orbit coupling is HSE06's, less the 0.08 eV that the coupling takes from the gap in r²SCAN+U+rVV10 on this structure.", "The remaining notes are on the crystal's structure and ground state.", "The crystal's relaxation moved far from the starting structure."]}, "run_times": {"this_property": ["HSE06 single point with band energies (22 atoms, 12 k-points, bands at 6 k-points, spin-polarised): 54 s on 32 vCPUs (Intel Xeon)."]}}